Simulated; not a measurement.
{"formula": "Mg2RhAg2", "space_group": "Cmmm", "property": "optical response and colour of a metal", "method": {"name": "r²SCAN", "program": "dft", "known_error": "In our tests on 21 metals, its reflectance near 633 nm missed the measured one by 4 percentage points in the median, but by 19 to 28 in copper, TiN and AuAl₂, and in an earlier test by 38 in VN."}, "notes": ["The spectrum is that of independent particles, without local fields or spin–orbit coupling. The free electrons' damping isn't calculated, but taken as 0.1 eV. The transitions between bands are smeared by 0.1 eV, and their lifetimes, which would smooth peaks and dips, are left out.", "A reflectance is a flat surface's at normal incidence, and the colour is that of its mirror reflection in daylight. They and ε are means over polarisations. The film is free-standing and has that mean ε, and the sunlight is AM1.5G. The sphere is far smaller than the wavelength, and a value for a range is a mean over photon energy.", "r²SCAN puts the filled d bands of Ag too high, so any transitions from them begin too low, in a true metal by some tenths of an eV.", "The lowest plasmon is taken as the first energy at which ε₁ rises through zero with an ε₂ under 2, or under 5 if that zero is sharp. The strongest peak of energy loss can lie far higher."], "structure": {"cell": {"a": 3.173, "b": 17.311, "c": 3.123}, "sites": [["Mg", "4i", 0, 0.084, 0], ["Rh", "2c", 0.5, 0, 0.5], ["Ag", "4j", 0, 0.3158, 0.5]], "relaxed_in": "r²SCAN", "starting_structure": "a calculated one from the Alexandria database"}, "values": {"unscreened_plasma_energy_of_free_electrons_eV": 5.9, "least_unscreened_plasma_energy_over_polarisations_eV": 5.59, "polarisation_of_plasmon_and_onset": "along b", "lowest_plasmon_eV": 7.44, "interband_onset_eV": null, "reflectance_percent": {"450 nm": 56, "550 nm": 61, "633 nm": 71, "650 nm": 71}, "permittivity_at_633_nm": {"ε1": -11, "ε2": 13}, "interband_ε2": {"0.5 eV": 41, "0.75 eV": 38, "1 eV": 39, "1.25 eV": 28, "1.5 eV": 19, "2 eV": 12, "3 eV": 8.1, "5 eV": 3.7}, "plasmonic_quality_−ε1/ε2_at_633_nm": 0.89, "colour_CIELAB": {"L*": 84, "a*": 2, "b*": 6, "C*": 7}, "sunlight_absorbed_by_an_opaque_piece_percent": 30, "daylight_through_a_10_nm_film_percent": 33, "width_of_hyperbolic_range_eV": 0.0, "absorption_of_a_small_sphere_in_water_um2_per_um3": {"400 to 700 nm": 24, "700 to 1350 nm": 4.0}, "mean_interband_ε2_from_800_to_2500_nm": 33}, "ground_state": {"method": "r²SCAN", "program": "dft", "energy_above_hull_meV_per_atom": 74, "magnetic_order": "none"}, "notes_on_the_results": {"notes": ["The free electrons' plasma energy is 5.90 eV (5.8 along a, 6.3 along b and 5.6 along c). The plasmon is given for light polarised along b, where the crystal conducts best. With the transitions between bands, the lowest plasmon lies at 7.44 eV, where that polarisation's ε₁ rises through zero and ε₂, with the free electrons' part, is 1.8. By axis, the lowest plasmons are: none under 8 eV (a zero at 7.88 eV is too damped) along a, 7.44 eV along b and none under 8 eV (a zero at 7.16 eV is too damped) along c.", "For light polarised along b, the ε₂ of the transitions between bands is already over 1 at 0.3 eV, the lowest energy that is looked at, so no onset is given. A clear window, in which it stays under 1 just above the plasmon, is looked for only where the plasmon lies under 5 eV.", "At 633 nm, by axis, ε is −12 + 10i along a, −12 + 8.3i along b and −9.8 + 20i along c. Depending on the polarisation, it reflects 72% along a, 75% along b and 65% along c, a contrast of 10 points.", "The absorption of a small sphere of it in water has no strong, clear peak between 0.5 and 5 eV, but rises to 113 μm² per μm³ by 5 eV. The sphere's plasmon needs ε₁ near −3.5 and a small ε₂.", "From 7.16 eV to 7.88 eV, ε₁ is negative for one polarisation and positive for another. But to count as hyperbolic it has to be larger in size than ε₂ in both, and no such range is 0.05 eV wide. Within that stretch it comes nearest at 7.39 eV, where ε is −0.31 + 2.2i along a, −0.04 + 1.8i along b and 0.28 + 2.0i along c."]}, "run_times": {"this_property": ["r²SCAN single point with independent-particle optics (5 atoms, 720 k-points, 360-point k-mesh for the optics, 70 bands, k·p interpolation between the k-points): 56 s on 4 vCPUs (AMD EPYC)."]}}